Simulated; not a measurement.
{"formula": "Sr2SnS4", "space_group": "Ama2", "property": "point defect", "of": {"defect": "S on Sn's site"}, "method": {"name": "r²SCAN+rVV10 supercell at one k-point, searched from several starting structures in PBEsol, corrected for its size, and set against HSE06's band edges", "program": "VASP 6.6.1, with our DFT code for the band edges and the permittivity, and pydefect 0.10.1 for the correction"}, "notes": ["Charges from +2 to −2 were calculated, in a supercell of 56 atoms whose images lie 12.3 Å apart. There, at one mean-value k-point, away from Γ, VASP relaxed 19 defect structures with PBEsol, and then, with r²SCAN+rVV10, the best at each charge that the defect held. A relaxation stops, often at its first step in the second functional, once it is predicted to gain under 4 meV more in the first or 8 meV in the second, and that gain is counted. One that runs out of steps may have up to 50 meV left. The size correction (after Kumagai and Oba) uses a static permittivity of 10.5 to 11.2 by axis.", "The remaining notes are on the crystal's structure and ground state.", "The gap in r²SCAN+rVV10 is typically 20 to 30% too narrow, by our tests."], "caution": "Some of these results are doubtful; see the notes after them.", "structure": {"cell": {"a": 9.981, "b": 10.312, "c": 7.269}, "sites": [["Sr", "4a", 0, 0, 0], ["Sr", "4b", 0.25, 0.1912, 0.4607], ["Sn", "4b", 0.25, 0.2773, 0.9725], ["S", "4b", 0.25, 0.0701, 0.8145], ["S", "4b", 0.25, 0.4396, 0.7378], ["S", "8c", 0.0546, 0.2742, 0.1646]], "relaxed_in": "r²SCAN+rVV10", "starting_structure": "a measured one from the Crystallography Open Database"}, "values": {"host_band_gap_eV": 3.61, "stable_charges": [2, 0, -2], "further_charges_may_be_stable": true, "transition_levels": [{"charges": "+2/0", "above_valence_band_eV": 1.18, "below_conduction_band_eV": 2.43}, {"charges": "0/-2", "above_valence_band_eV": 2.13, "below_conduction_band_eV": 1.48}], "formation_energy_with_fermi_level_at_valence_band_top_eV": {"+2": -0.01, "+1": 1.17, "0": 2.34, "-1": 4.49, "-2": 6.6}, "formation_energy_with_fermi_level_in_mid_gap_eV": 2.34, "growth_for_these_energies": {"favours_the_defect": "most", "chemical_potentials_from_elements_at_0_K_eV": {"S": -0.29, "Sn": -1.14}, "in_equilibrium_with": ["the phases into which the crystal would decompose, in its place", "solid SrS from the Materials Project", "solid SrSnS₃ from the Materials Project", "solid Sr₂SnS₅ (structure by analogy)"]}, "opposite_growth": {"chemical_potentials_from_elements_at_0_K_eV": {"S": -0.65, "Sn": -0.42}, "in_equilibrium_with": ["the phases into which the crystal would decompose, in its place", "solid SrS from the Materials Project", "solid SrSnS₃ from the Materials Project", "solid SrSnS₂ (structure by analogy)"], "adds_to_formation_energy_eV": 1.08}, "capture_of_a_carrier": {"charge_before": -2, "captures": "hole", "zero_phonon_line_eV": 2.11, "relaxation_energy_eV": 0.72, "mean_phonon_energy_meV": 21, "huang_rhys_factor": 34.6, "classical_barrier_to_nonradiative_capture_eV": 0.67, "emission_peak_if_radiative_eV": 1.39, "emission_width_at_300_K_eV": 0.47}}, "ground_state": {"method": "r²SCAN+rVV10", "program": "our DFT code", "energy_above_hull_meV_per_atom": 20, "magnetic_order": "none"}, "notes_on_the_results": {"notes": ["Aligned by the mean electrostatic potential, HSE06's valence-band top lies 0.39 eV below r²SCAN+rVV10's, and its conduction-band bottom 0.17 eV above r²SCAN+rVV10's, whose gap is 3.05 eV with the supercell's settings. These values leave out spin–orbit coupling, which narrows the ground state's gap by 0.02 eV. Unless it is said below, a deep level stays put while those edges move, so its depth changes by that edge's shift.", "The level (+2/0) takes more than one electron at once, but there the charge +1 lies 0.01 eV higher, so near that a negative U isn't shown. The level (0/−2) takes more than one electron at once, but there the charge −1 lies 0.02 eV higher, so near that a negative U isn't shown.", "At a charge of +2, it has 4 S at 2.01 to 2.05 Å, where Sn had 4 S at 2.39 to 2.43 Å. At a charge of 0, it has 3 S at 2.05 to 2.10 Å, where Sn had 4 S at 2.39 to 2.43 Å (of which 1 S is now 3.25 Å away), and one S atom has moved 0.8 Å away from the defect's site. At a charge of −2, it has 2 S at 2.15 Å, where Sn had 4 S at 2.39 to 2.43 Å (of which 2 S are now 2.80 to 3.87 Å away), and lies 0.6 Å off the site, and one S atom has moved 0.9 Å away from the defect's site.", "These energies put the crystal 20 meV per atom above its competing phases of other formulas, which is within the functional's error, so it is taken as level with them, which narrows the chemical potentials' range or fixes them.", "At a charge of −2 the defect can capture a hole from the valence-band top, which frees 2.11 eV. The atoms then move, by 5.6 amu^½ Å in mass-weighted distance, and give 0.72 eV to phonons, so the emission peaks at 1.39 eV. Of that relaxation, 0.18 eV is the correction for the cell's size, mostly for the ions' polarisation beyond it. The motion and its forces are only those within the cell. By the forces that set off that motion, the phonons' mean energy is 21 meV, and so the Huang–Rhys factor is 35. That makes the band 0.29 eV wide at half its height in the cold, and 0.47 eV at 300 K. The two states' parabolas cross 0.67 eV up, which is the classical barrier to capture without light. Any error in HSE06's gap passes into these energies. This capture is at the level (−1/−2), 2.11 eV above the valence-band top and 1.50 eV below the conduction-band bottom. That isn't among the levels above, since the state at a charge of −1 misses being stable by 0.02 eV where it comes nearest. In that state, with one unpaired electron and 67% of the atoms' spin on two S, it has 2 S at 2.09 Å, where Sn had 4 S at 2.39 to 2.43 Å (of which 2 S are now 2.61 to 3.51 Å away), and lies 0.3 Å off the site, and one S atom has moved 0.9 Å away from the defect's site. Stiff modes rule the phonons' mean energy, so the Huang–Rhys factor is a lower bound. The hole is taken from its band's edge, though by this method it first traps itself in this crystal, by 0.26 eV, which would lower the zero-phonon line by as much. In our tests in GaN, this method's emission peaks were 0.15 to 0.9 eV too low.", "With the Fermi level less than 0.01 eV above the valence-band top, or less than 0.31 eV below the conduction-band bottom, its energy is below zero, so it would form until it had pushed the Fermi level back.", "Only the nearest neighbours are listed, so longer bonds may be left out. HSE06 often makes so wide a gap too narrow, by a few tenths of an eV or, in the widest, by over 2 eV, so levels may lie further from one edge or both than is given, and one just inside the true gap may be missed. The edges' error also passes into the formation energies of charged states, and of those with a shallow or localised carrier."], "on_the_method": {"known_error": "This sort of defect wasn't checked systematically, but donors' levels deeper than 0.1 eV were 0.4 eV from measured ones on average, and anion vacancies' 0.6 eV; formation energies were 0.5 eV off for Schottky and Frenkel pairs, nearly all in halides, and a like calculation of neutral oxygen vacancies was 0.8 eV off."}}, "run_times": {"this_property": ["Our DFT code, r²SCAN single point, 2 runs (14 atoms): 14 s (32 k-points) and 26 s (108 k-points) on 4 vCPUs (AMD EPYC).", "Our DFT code, r²SCAN single point with band energies (14 atoms, 32 k-points, bands at 55 k-points): 16 s on 16 vCPUs (AMD EPYC).", "Our DFT code, r²SCAN single point with band energies (14 atoms, 32 k-points, bands at 15 k-points): 21 s on 4 vCPUs (AMD EPYC).", "Our DFT code, HSE06 single point with band energies (14 atoms, 18 k-points, bands at 2 k-points): 54 s on 16 vCPUs (AMD EPYC).", "Our DFT code, r²SCAN single point with band energies (14 atoms, 63 k-points, bands at 4 k-points): 15 s on 4 vCPUs (AMD EPYC).", "Our DFT code, r²SCAN DFPT Γ-point phonons, permittivity and Born charges with their ground state (14 atoms, 32 k-points, further k-points of its own for the field's response): 35 s on 16 vCPUs (AMD EPYC).", "pydefect, finite-size charge corrections, 20 runs: 2 s each on 4 vCPUs (AMD EPYC), summing to 40 s.", "Its runs, timed or not, include those on the perfect crystal, and any on an element, but not those behind its hull of competing phases."]}}